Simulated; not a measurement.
{"material": "amorphous Fe₆₀Co₂₈B₆Zr₆", "nominal_atomic_percent": {"B": 6.0, "Co": 28.0, "Fe": 60.0, "Zr": 6.0}, "how_its_cells_were_made": "The learned potential PET-OMat-S 1.0 cooled 4 melts of about 100 atoms (starting temperature 2800 to 3000 K) at 76 to 81 K/ps, with its pressure corrected to DFT's, to 45% of their starting temperature, and then to 300 K in a few ps. VASP, in r²SCAN at one k-point, with collinear spin from a ferromagnetic start, then relaxed each glass's atoms and volume at 0 K. So fast a quench leaves more disorder than a real glass has, and the composition may really crystallise or unmix.", "cell": "Number 2 of 4. One cell's values scatter about the glass's.", "atoms_in_the_cell": {"B": 6, "Co": 28, "Fe": 60, "Zr": 6}, "structure": {"method": "A learned potential's quench, relaxed in r²SCAN by VASP.", "cubic_cell_side_angstrom": 10.611, "positions_angstrom": {"B": [[2.28, 4.95, 4.76], [9.72, 6.07, 7.52], [2.95, 3.23, 1.59], [10.0, 2.12, 0.38], [7.93, 2.82, 7.23], [8.06, 0.3, 4.32]], "Co": [[3.87, 9.71, 5.43], [4.66, 10.47, 0.37], [4.6, 4.23, 1.13], [0.62, 6.31, 9.21], [8.81, 0.61, 0.11], [3.7, 6.38, 4.3], [7.34, 7.85, 1.9], [10.54, 5.35, 0.96], [2.03, 2.62, 3.47], [0.18, 3.64, 9.68], [8.7, 1.67, 5.62], [2.76, 9.1, 7.76], [6.58, 4.44, 10.25], [6.53, 1.74, 3.84], [2.4, 7.53, 6.02], [0.79, 1.19, 10.0], [7.61, 6.35, 3.82], [2.22, 3.28, 5.98], [10.37, 8.04, 5.03], [6.76, 3.9, 2.47], [9.37, 7.36, 0.38], [0.76, 10.45, 7.76], [9.02, 9.86, 8.55], [2.02, 4.46, 8.24], [6.77, 9.13, 8.05], [7.44, 0.77, 7.53], [0.7, 8.94, 2.89], [5.77, 4.22, 6.92]], "Fe": [[2.65, 0.71, 6.62], [1.35, 2.23, 7.93], [6.08, 2.02, 6.11], [2.31, 5.28, 0.08], [4.9, 8.63, 9.24], [7.83, 5.0, 7.7], [5.65, 6.04, 2.47], [3.01, 6.71, 8.36], [5.1, 8.36, 1.3], [2.15, 4.88, 2.59], [3.86, 2.58, 7.56], [9.06, 5.3, 9.62], [1.17, 7.26, 1.32], [2.64, 1.24, 1.23], [3.42, 6.79, 1.98], [9.53, 4.75, 2.96], [8.39, 2.83, 9.32], [9.69, 1.49, 7.92], [7.94, 5.7, 1.36], [9.3, 10.0, 6.2], [2.63, 9.49, 1.47], [8.29, 8.86, 3.99], [8.85, 7.58, 8.74], [9.62, 7.11, 2.78], [0.25, 7.98, 7.4], [5.6, 8.15, 3.97], [9.56, 5.89, 5.31], [4.13, 1.38, 4.86], [8.82, 3.63, 0.85], [5.81, 6.03, 5.35], [2.84, 8.46, 3.71], [2.86, 7.99, 10.31], [3.66, 5.28, 6.53], [2.5, 2.93, 10.03], [4.65, 1.97, 2.29], [10.14, 10.56, 4.02], [2.93, 0.36, 9.29], [4.62, 2.12, 10.27], [4.66, 6.33, 10.48], [9.33, 9.39, 1.71], [1.31, 9.61, 5.59], [0.43, 0.54, 1.66], [6.17, 2.61, 8.54], [6.76, 2.28, 0.81], [7.68, 9.09, 10.45], [0.82, 3.18, 1.38], [0.47, 1.5, 5.65], [6.36, 10.17, 5.32], [6.57, 0.45, 9.67], [10.01, 3.88, 7.26], [4.43, 10.27, 3.02], [5.65, 6.32, 8.07], [4.32, 4.45, 9.05], [6.93, 6.87, 10.05], [4.81, 8.0, 6.59], [4.95, 0.1, 7.53], [1.05, 5.7, 6.5], [2.16, 0.32, 3.67], [1.11, 6.51, 3.89], [0.35, 3.94, 4.62]], "Zr": [[0.46, 9.18, 10.07], [7.74, 7.54, 6.31], [6.85, 10.45, 2.16], [9.18, 2.04, 2.85], [4.5, 3.9, 4.22], [7.78, 4.01, 5.01]]}}, "density": {"method": "The volume that VASP's r²SCAN gave after the learned potential's quench.", "known_error": "Against 31 measured amorphous metals it was 3% high on average, and its root-mean-square error in a change was 9%.", "g_per_cm3": 7.8}}